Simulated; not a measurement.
{"formula": "Y2Bi2O7", "space_group": "Cm", "property": "electronic permittivity and Born charges", "method": {"name": "HSE06 perturbation theory, with the ions held, on the structure from r²SCAN", "program": "dft", "known_error": "In our tests of HSE06 on 19 crystals without moments, the electronic permittivity was typically 2% from the measured one, and at worst 35% too low."}, "notes": ["The indices and the reflectance, at normal incidence, hold well below the gap and above the vibrations, and the polarisability is by Clausius and Mossotti's relation. A single permittivity is a mean over directions, and the single index and the reflectance follow from the mean electronic permittivity. The principal indices are listed lowest first, and the birefringence is their spread.", "Tensors have x along a and y in the plane of a and b, and a Born tensor is that of the atom at its site's listed position, with a row for each direction of the field. An element's sites are numbered in the structure's order.", "The structure's stability wasn't tested in HSE06.", "The values leave out spin–orbit coupling.", "The remaining notes are on the crystal's structure and ground state.", "The gap in r²SCAN is typically 20 to 30% too narrow, by our tests."], "caution": "The crystal's structure or ground state is in some doubt; see the notes after the results.", "structure": {"cell": {"a": 7.387, "b": 8.129, "c": 5.318, "beta": 96.14}, "sites": [["Y", "4b", 0, 0.2359, 0], ["Bi", "2a", 0.2248, 0, 0.5027], ["Bi", "2a", 0.7373, 0, 0.5279], ["O", "2a", 0.0187, 0, 0.7469], ["O", "2a", 0.4362, 0, 0.7855], ["O", "2a", 0.9793, 0, 0.25], ["O", "4b", 0.2319, 0.2996, 0.7819], ["O", "4b", 0.2924, 0.1912, 0.278]], "relaxed_in": "r²SCAN", "starting_structure": "a calculated one from the Alexandria database"}, "values": {"electronic_permittivity": 4.67, "refractive_index": 2.16, "principal_refractive_indices": [2.109, 2.155, 2.216], "birefringence": 0.107, "reflectance_below_the_gap": 0.135, "electronic_polarisability_Å3_per_formula_unit": 20.8, "electronic_permittivity_tensor": [[4.88, 0, -0.08], [0, 4.45, 0], [-0.08, 0, 4.67]], "born_charges_e": [{"site": "Y", "mean": 4.05, "tensor": [[4.14, -0.34, -0.08], [0.03, 3.56, -0.13], [-0.14, -0.37, 4.45]]}, {"site": "Bi1", "mean": 4.53, "tensor": [[4.67, 0, 0.11], [0, 4.79, 0], [0.09, 0, 4.12]]}, {"site": "Bi2", "mean": 3.95, "tensor": [[4.44, 0, -1.0], [0, 4.39, 0], [-0.84, 0, 3.02]]}, {"site": "O1", "mean": -2.34, "tensor": [[-2.84, 0, 0.14], [0, -1.99, 0], [0.38, 0, -2.18]]}, {"site": "O2", "mean": -2.17, "tensor": [[-2.19, 0, -0.11], [0, -2.15, 0], [-0.35, 0, -2.17]]}, {"site": "O3", "mean": -2.38, "tensor": [[-2.59, 0, 0.16], [0, -2.09, 0], [0.38, 0, -2.46]]}, {"site": "O4", "mean": -2.56, "tensor": [[-2.63, -0.37, 0.19], [-0.18, -2.61, 1.01], [-0.01, 0.74, -2.43]]}, {"site": "O5", "mean": -2.29, "tensor": [[-2.25, -0.27, 0.24], [-0.22, -2.42, 0.59], [0.32, 0.24, -2.19]]}]}, "ground_state": {"method": "r²SCAN", "program": "dft", "energy_above_hull_meV_per_atom": 79, "magnetic_order": "none"}, "notes_on_the_results": {"notes": ["The remaining notes are on the crystal's structure and ground state.", "In a separate calculation of its elastic constants at 0 K, a strain lowered the structure's energy, so it came out mechanically unstable. These values are for it undistorted."]}, "run_times": {"this_property": ["HSE06 single point (11 atoms, 30 k-points): 12 s on 16 vCPUs (AMD EPYC).", "HSE06 DFPT permittivity and Born charges with their ground state (11 atoms, 30 k-points, further k-points of its own for the field's response): 89 s on 16 vCPUs (AMD EPYC).", "Together these used 27 vCPU-minutes."]}}